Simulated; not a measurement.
{"material": "amorphous Hf₅₇Ta₃₇Zr₆ oxide", "nominal_atomic_percent": {"Hf": 17.9, "O": 68.6, "Ta": 11.62, "Zr": 1.88}, "how_its_cells_were_made": "The learned potential PET-MAD-S 1.6 cooled 6 melts of about 102 atoms (starting temperature 4400 to 4500 K) at 97 to 99 K/ps, with its pressure corrected to DFT's, to 45% of their starting temperature, and then to 300 K in a few ps. VASP, in r²SCAN+rVV10 without spin, then relaxed each glass's atoms and volume at 0 K. Springs kept the hot anions from pairing. So fast a quench leaves more disorder than a real glass has, and the composition may really crystallise or unmix.", "cell": "Number 5 of 6. One cell's values scatter about the glass's.", "atoms_in_the_cell": {"Hf": 18, "O": 70, "Ta": 12, "Zr": 2}, "structure": {"method": "A learned potential's quench, last relaxed in r²SCAN+rVV10 by our DFT code.", "cubic_cell_side_angstrom": 10.819, "positions_angstrom": {"Hf": [[10.79, 4.18, 5.58], [7.65, 7.54, 1.34], [7.25, 4.1, 0.15], [2.54, 2.33, 6.72], [4.32, 10.31, 6.06], [2.12, 9.31, 0.45], [7.79, 0.38, 0.62], [1.5, 6.1, 8.15], [9.73, 2.49, 2.22], [7.89, 10.73, 3.95], [9.81, 8.55, 9.27], [9.49, 4.32, 8.59], [8.77, 7.18, 6.33], [3.91, 3.92, 10.04], [6.9, 9.14, 9.07], [4.87, 6.86, 10.45], [6.14, 5.61, 7.57], [5.15, 9.64, 1.97]], "O": [[3.13, 9.17, 9.34], [10.41, 7.74, 5.3], [9.16, 5.49, 5.23], [5.61, 7.81, 2.75], [9.14, 4.89, 10.54], [3.09, 0.5, 7.64], [5.83, 7.38, 8.7], [7.73, 6.74, 3.33], [0.73, 1.88, 3.23], [0.67, 2.22, 6.11], [3.72, 5.72, 3.58], [0.19, 2.64, 0.76], [2.96, 2.58, 0.56], [4.64, 2.71, 3.25], [1.34, 7.38, 0.82], [5.46, 3.14, 0.63], [5.61, 4.91, 9.49], [1.33, 4.95, 4.42], [0.73, 4.51, 9.71], [5.84, 10.06, 4.09], [3.67, 8.03, 1.19], [0.61, 9.43, 9.97], [7.02, 1.71, 4.25], [1.38, 10.32, 1.92], [1.93, 4.37, 6.84], [3.69, 0.27, 2.8], [8.23, 7.74, 10.21], [5.35, 9.98, 7.84], [10.58, 5.47, 7.25], [8.71, 10.12, 10.05], [0.1, 10.77, 7.6], [4.84, 2.21, 9.03], [6.82, 6.76, 5.9], [6.45, 4.42, 4.32], [10.79, 6.78, 9.58], [7.47, 9.51, 2.03], [4.51, 5.69, 6.47], [8.17, 5.79, 7.84], [3.22, 5.89, 9.23], [5.92, 8.68, 0.14], [9.0, 0.64, 2.4], [1.86, 0.64, 9.76], [9.29, 0.56, 5.23], [2.02, 7.68, 3.56], [8.27, 2.26, 0.56], [6.38, 0.29, 9.81], [2.18, 6.77, 6.25], [7.66, 3.36, 9.08], [10.45, 2.29, 8.81], [3.94, 10.68, 0.49], [9.6, 3.54, 3.95], [8.25, 4.17, 2.02], [0.86, 10.02, 4.55], [2.54, 3.01, 8.77], [2.48, 9.34, 6.45], [9.56, 6.8, 1.48], [6.02, 0.72, 1.66], [7.91, 8.89, 4.99], [8.47, 8.64, 7.75], [6.47, 6.04, 0.7], [3.77, 5.44, 0.8], [0.73, 8.18, 7.76], [5.4, 1.32, 6.27], [8.11, 0.76, 7.67], [9.21, 3.17, 6.8], [3.76, 3.37, 5.49], [2.95, 0.86, 5.15], [6.28, 3.62, 6.73], [4.69, 8.39, 5.51], [1.23, 5.13, 1.74]], "Ta": [[6.23, 8.05, 4.53], [4.4, 1.83, 1.66], [10.8, 5.87, 0.45], [1.79, 0.45, 3.53], [5.65, 2.77, 4.96], [8.11, 4.95, 3.75], [2.65, 6.37, 2.09], [1.33, 8.25, 5.2], [3.07, 5.25, 5.32], [1.09, 2.39, 9.97], [9.73, 1.29, 6.87], [1.66, 9.86, 8.2]], "Zr": [[4.3, 0.23, 9.36], [6.59, 2.03, 8.01]]}}, "density": {"method": "The volume that VASP's r²SCAN+rVV10 gave after the learned potential's quench.", "known_error": "It was 4% from the measured density (root mean square) in 45 oxide glasses and dense films.", "g_per_cm3": 8.77}, "thermal_conductivity": {"method": "Calculated by the harmonic theory of Allen and Feldman, in r²SCAN+rVV10 without spin, by our plane-wave PAW DFT code. That relaxed the cell's atoms again at its volume, to 0.003 eV/Å, and found its force constants by perturbation theory, at 500 eV and Γ. They were interpolated to 4×4×4 wavevectors, with the long-ranged forces of the Born charges. A mode's diffusivity sums its couplings to the others by the heat flux, and we gave that sum's delta function a Gaussian's standard deviation of 1.1 meV, which is four spacings of the lower half of the modes. The modes have Bose–Einstein statistics, and the structure is frozen at every temperature. Anharmonicity, the long free paths of sound waves, any electrons' heat and a film's interfaces are left out.", "known_error": "It usually reads low, and it failed its check on films. For about 55 bulk oxide glasses at room temperature, it gave a median 0.8 of the measured value, and 0.65 to 1.1 for eight in ten. About a quarter of those were measured as diffusivities, which we multiplied by our own heat capacities. For 19 oxide and nitride films the median was 0.8 too, but that range was 0.5 to 1.6, and it predicted the changes between one laboratory's films no better than assuming none. In–Zn and In–Ga–Zn oxides read 0.45 to 0.75, and no oxide of Hf or Zr could be checked. Other temperatures are nearly unchecked, and the cold values can be much lower still, as Si₃N₄'s was at 100 K.", "at_300_k_w_per_m_k": 0.831, "along_x_y_and_z_at_300_k_w_per_m_k": [0.859, 0.789, 0.844], "by_temperature_w_per_m_k": {"100 K": 0.408, "150 K": 0.563, "200 K": 0.681, "250 K": 0.768, "300 K": 0.831, "400 K": 0.912, "500 K": 0.958, "600 K": 0.986}}, "dielectric_response": {"method": "Perturbation theory in r²SCAN+rVV10 by our DFT code, on a shifted 2×2×2 mesh, with the ions' part from the harmonic modes at Γ. One soft mode can dominate that part in a cell.", "known_error": "These weren't themselves checked against measurements. In 356 oxide cells both constants were a median 2% above those of a method in VASP, whose static constant erred by about 25% against measured oxides. That one was 1.6 to 1.8 times too high for five of nine films with much La or Zr, and only 0.4 to 0.6 of the four highest measured constants, those of Nb₂O₅, SrTa₂O₆, LaLuO₃ and a bismuth borate.", "electronic_dielectric_constant": 4.54, "static_dielectric_constant": 21.0, "mean_born_charges_e": {"Hf": 5.18, "O": -2.52, "Ta": 6.07, "Zr": 5.06}}, "run_times": ["r²SCAN+rVV10 relaxation, perturbation theory with a field and Allen–Feldman sums in our DFT code (102 atoms): 749 s on 16 vCPUs (AMD EPYC)."]}